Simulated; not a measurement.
{"formula": "BaAg2Te2", "space_group": "I4/mmm", "property": "electric field gradients and quadrupole couplings", "method": {"name": "r²SCAN+rVV10", "program": "dft", "known_error": "In our tests on 74 crystals, 83 quadrupole couplings of various elements lay typically 10% from the measured ones, and within 25% four times in five, though small ones can be far off."}, "notes": ["The gradients are for atoms at rest. Vzz is the tensor's principal value of largest size. A coupling is the size of eQVzz/h, for the isotope's tabulated quadrupole moment Q (Stone, IAEA, INDC(NDS)-0833, 2021).", "Spin–orbit coupling is left out, which can move the gradients at and beside Te. In our tests it moved some heavy elements' by next to nothing, and Bi's in Bi₂Se₃ by over half.", "The remaining notes are on the crystal's structure and ground state.", "r²SCAN+rVV10 puts Cu's and Ag's filled d levels too high, so such a compound's gap is typically 0.6 to 1.1 eV too narrow, and can close.", "With spin–orbit coupling a gap in r²SCAN+rVV10 is usually too narrow, so it needn't be nearer the real one than the gap without."], "caution": "The crystal's structure or ground state is in some doubt; see the notes after the results.", "structure": {"cell": {"a": 4.38, "c": 15.012}, "sites": [["Ag", "4d", 0, 0.5, 0.25], ["Ba", "2a", 0, 0, 0], ["Te", "4e", 0, 0, 0.3756]], "relaxed_in": "r²SCAN+rVV10", "starting_structure": "a calculated one from the Alexandria database"}, "values": {"sites": {"Ag": {"Vzz_1e21_V_per_m2": -1.07, "asymmetry": 0.0}, "Ba": {"Vzz_1e21_V_per_m2": 0.92, "asymmetry": 0.0, "Vzz_axis": "along c", "isotope": "137Ba", "quadrupole_coupling_size_MHz": 5.23, "highest_NQR_line_MHz": 2.61}, "Te": {"Vzz_1e21_V_per_m2": 11.4, "asymmetry": 0.0}}}, "ground_state": {"method": "r²SCAN+rVV10", "program": "dft", "energy_above_hull_meV_per_atom": 29, "magnetic_order": "none"}, "notes_on_the_results": {"notes": ["The remaining notes are on the crystal's structure and ground state.", "The crystal lies 29 meV per atom above another structure of this formula, one from the Materials Project in space group Pnma."]}, "run_times": {"this_property": ["r²SCAN+rVV10 single point with electric field gradients (5 atoms, 288 k-points): 12 s on 4 vCPUs (Intel Xeon)."]}}